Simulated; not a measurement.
{"material": "amorphous Bi₅₇La₄₃ oxide", "family": "optical oxide films and glasses", "design": {"base": "Bi", "second": "La", "second_percent": 43, "third": null, "third_percent": 0, "fourth": null, "fourth_percent": 0}, "nominal_atomic_percent": {"Bi": 22.8, "La": 17.2, "O": 60.0}, "method": "The learned potential PET-MAD-S 1.6 cooled 6 melts of about 100 atoms (starting temperature 4100 to 4500 K) at 89 to 98 K/ps, with its pressure corrected to DFT's, to 45% of their starting temperature, and then to 300 K in a few ps. r²SCAN+rVV10 then relaxed each glass's atoms and volume at 0 K. Springs kept the hot anions from pairing. So fast a quench leaves more disorder than a real glass has, and the composition may really crystallise or unmix. VASP then calculated the cells in r²SCAN+rVV10 at one k-point, without spin. A cell counts as relaxed if no force is over 0.15 eV/Å. A learned potential proposes how the ions follow a strain or a field, and directions in which it slides are pinned. That can leave one cell's modulus a fifth too high. The moduli are Voigt's averages, an upper bound. Neighbours are counted within 1.32 times the cation's usual distance to its three nearest anions, and their means are over the cations. The mean bond length averages each kind of bond's median. The formation energy is from the elements' crystals and molecules, whose runs had their own cutoff and k-meshes, with no correction. ε∞ and the Born charges are plain r²SCAN's. ε∞ and the Born charges are from our DFT code, by perturbation theory on a 3×3×3 mesh, and the ions' part of κ from its r²SCAN+rVV10 forces at one k-point. For the charges and the ions' part, our DFT code first relaxed each cell's atoms and volume again, in r²SCAN+rVV10. ε∞, the other values and any relaxed structure shown are of the cells as VASP had relaxed them. The spectrum is VASP's r²SCAN+U, with a U of 3 eV on La's 4f shell, in Dudarev's form. It is of independent electrons on a 2×2×2 mesh, with the empty bands raised by HSE06's shift from r²SCAN+U's levels. Tauc's line is fitted where α is 30,000 to 200,000 per cm, and no gap is given where it ends well below the cells' lowest transitions. The index is at 633 nm, from our DFT code's ε∞, with that spectrum's dispersion.", "check_against_measurements": {"summary": "Against measurements on dense films and bulk glasses of oxides and oxynitrides, this method's mean error, and its root-mean-square error in a change, were: density 1% low and 5% (45 cases); Young's modulus 18% low and 21% (29 cases); index 1% high and 3% (34 cases); dielectric constant κ 3% low and 37% (76 cases); Tauc gap 13% low and 23% (31 cases, and 1 with no value). Over amorphous materials of all sorts, they were 1% high and 2% for 50 bond lengths, and 1% high and 13% for 53 coordination numbers. No formation energy or thermal conductivity was compared. Those cases had ε∞, the Born charges and the forces from VASP, so the index and κ with our DFT code's haven't been compared with measurements. Those cases had no U on La, so the Tauc gap and the index with it haven't been compared with measurements.", "properties": {"density": {"bar": "met", "least_change_taken_as_resolved": "12%"}, "Young's modulus": {"bar": "missed, with an error in a change of 21% (23% among films), against a bar of 11% and 64% for predicting no change", "least_change_taken_as_resolved": "26%"}, "refractive index": {"bar": "missed, with an error in a change of 4.1% among films, against a bar of 3.5% and 19% for predicting no change", "least_change_taken_as_resolved": "7%"}, "dielectric constant κ": {"bar": "missed, with an error in a change of 37% (45% among films), against a bar of 15% and 90% for predicting no change", "least_change_taken_as_resolved": "57%"}, "Tauc gap": {"bar": "missed, with an error in a change of 23%, against a bar of 9% and 39% for predicting no change", "least_change_taken_as_resolved": "26%"}, "mean bond length": {"bar": "missed, with an error in a change of 2.7% among films, against a bar of 2% and 22% for predicting no change", "least_change_taken_as_resolved": "4%"}, "mean coordination number": {"bar": "missed, with an error in a change of 13% (15% among films), against a bar of 10% and 69% for predicting no change", "least_change_taken_as_resolved": "17%"}}}, "known_limit": "In the comparison with measurements, five of nine films with much La or Zr had a calculated κ of 1.6 to 1.8 times the measured one, though two of LaLuO₃ had a third too little. So a rise in κ that comes from adding either may not be real.", "density_g_per_cm3": {"mean": 7.177, "standard_error": 0.101, "cells": 6}, "youngs_modulus_gpa": {"mean": 48.632, "standard_error": 2.395, "cells": 6}, "refractive_index": {"mean": 2.228, "standard_error": 0.032, "cells": 4}, "static_dielectric_constant": {"mean": 22.803, "standard_error": 1.631, "cells": 4}, "tauc_gap_ev": {"mean": 3.133, "standard_error": 0.037, "cells": 4}, "mean_coordination": {"mean": 5.354, "standard_error": 0.044, "cells": 6}, "mean_bond_length_angstrom": {"mean": 2.347, "standard_error": 0.004, "cells": 6}, "formation_energy_ev_per_atom": {"mean": -2.308, "standard_error": 0.01, "cells": 6}, "reuss_lower_bound_on_youngs_modulus_gpa": 43.314, "neighbours": {"Bi": {"O": {"number": 4.372, "median_distance_angstrom": 2.206}}, "La": {"O": {"number": 6.66, "median_distance_angstrom": 2.47}}, "O": {"Bi": {"number": 1.664, "median_distance_angstrom": 2.206}, "La": {"number": 1.906, "median_distance_angstrom": 2.47}}}, "spectrum": {"note": "Near and below the gap it includes the defect states that so fast a quench leaves.", "photon_energy_ev": [2.1, 2.6, 3.1, 3.6, 4.1, 4.6, 5.1, 5.6, 6.1], "epsilon_2": [0.0, 0.0, 0.007, 0.299, 1.262, 2.231, 3.564, 4.652, 5.279]}, "notes_on_the_results": {"remarks": ["HSE06's highest filled and lowest empty levels at Γ, which may be a defect's, lie 3.51, 3.24, 3.40, 3.13 eV apart in the cells. It puts the six levels on each side of the gap 0.73 eV further apart, on average, than r²SCAN+U does.", "Tauc's line is fitted to the cells' mean r²SCAN+U spectrum of independent electrons, raised by that much, where α is 30,000 to 200,000 cm⁻¹. α first reaches 10,000 cm⁻¹ at 3.45 eV and 100,000 cm⁻¹ at 4.10 eV.", "The cells' own indices are 2.256, 2.302, 2.163, 2.188, and those cells' mean density is 7.217 g/cm³."]}, "run_times": ["r²SCAN response to a field in our DFT code, 8 runs (100 atoms): 41 to 66 s each on one H100.", "r²SCAN+rVV10 relaxation in our DFT code, 4 runs (100 atoms): 102 to 308 s each on 8 vCPUs (AMD EPYC, Intel Xeon).", "r²SCAN+rVV10 force constants in our DFT code, along moves proposed by the learned potential PET-MAD-S 1.6, 4 runs (100 atoms): 169 to 992 s each on 8 vCPUs (AMD EPYC, Intel Xeon)."]}